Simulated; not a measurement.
{"formula": "CaMg4Sn2", "space_group": "P4_2/mnm", "property": "relaxed structure and formation energy", "method": {"name": "r²SCAN", "program": "dft", "known_error": "On alloys and other crystals with few anions or none in our tests, it missed measured formation enthalpies by 0.05 eV per atom and volumes by 1.5% on average. Its competing phases and elements may have used any of our builds. Put on one zero, their energies agreed within 0.13 meV per atom in nine of ten, but about one magnetic run in fifty ended in another state."}, "notes": ["A learned potential took the relaxation's first steps, and DFT finished it. No distortion of lower symmetry was looked for, except any that an order of spins or orbitals brings, so the crystal may be unstable against one.", "The values with spin–orbit coupling rest on a further run, with no atom moved. All the others leave it out.", "The hull is built from a list of measured and predicted phases of these elements, in the same method. Most of those were relaxed by a learned potential and then loosely by DFT, which in a few left the potential's cell as it was.", "The states at the Fermi level are averaged over about 0.1 eV.", "The formation energy is relative to fcc Ca, hcp Mg and grey Sn.", "Our list of phases has no other structure of this formula, so none was compared.", "r²SCAN puts grey tin, the reference for Sn, about 0.1 eV per atom too far below white tin, the metal (against the real difference in Mehl et al., arXiv:2010.07168). So a metal's formation energy can be about 0.1 eV too high for each Sn atom, as our fit to measured intermetallics also finds, with a wide scatter. That changes its energy above the hull only where elemental Sn is a competing phase."], "structure": {"cell": {"a": 8.817, "c": 4.558}, "sites": [["Ca", "2a", 0, 0, 0], ["Mg", "8i", 0.1552, 0.5924, 0], ["Sn", "4f", 0.2924, 0.2924, 0]], "relaxed_in": "r²SCAN", "before_relaxation": {"source": "a calculated one from the Alexandria database", "space_group": "P4_2/mnm", "cell": {"a": 8.849, "c": 4.586}, "sites": [["Ca", "2a", 0, 0, 0], ["Mg", "8i", 0.1547, 0.5933, 0], ["Sn", "4f", 0.295, 0.295, 0]]}}, "values": {"formation_energy_eV_per_atom": -0.336, "energy_above_hull_meV_per_atom": 54, "cohesive_energy_eV_per_atom": 2.54, "band_gap_eV": 0.0, "states_at_fermi_level_per_eV_per_atom": 0.36, "unenhanced_sommerfeld_coefficient_mJ_per_K2_per_mol_of_atoms": 0.86, "density_g_per_cm3": 3.51, "volume_Å3_per_atom": 25.31, "magnetic_order": "none", "formation_energy_with_spin_orbit_eV_per_atom": -0.337, "band_gap_with_spin_orbit_eV": 0.0, "states_at_fermi_level_with_spin_orbit_per_eV_per_atom": 0.36, "dimensions_of_bonding": 3, "is_polar": false, "nearest_neighbours_Å": {"Mg–Sn": 2.91, "Ca–Sn": 3.45}, "neighbours": {"Ca": "6 Sn (4 at 3.45 and 2 at 3.65 Å) and 12 Mg (4 at 3.85 and 8 at 3.89 Å)", "Mg": "3 Sn (1 at 2.91 and 2 at 2.92 Å), 6 Mg (1 at 3.15, 1 at 3.19 and 4 at 3.20 Å) and 3 Ca (1 at 3.85 and 2 at 3.89 Å)", "Sn": "6 Mg (2 at 2.91 and 4 at 2.92 Å) and 3 Ca (2 at 3.45 and 1 at 3.65 Å)"}, "lowest_mixture_of_other_formulas": [{"formula": "Mg2Sn", "space_group": "Fm-3m", "share_of_atoms": 0.429, "formation_energy_eV_per_atom": -0.26, "structure_is_from": "the Materials Project"}, {"formula": "CaMgSn", "space_group": "Pnma", "share_of_atoms": 0.429, "formation_energy_eV_per_atom": -0.65, "structure_is_from": "the Materials Project"}, {"formula": "Mg", "share_of_atoms": 0.143}], "energy_above_that_mixture_meV_per_atom": 54}, "notes_on_the_results": {"notes": ["The relaxed crystal is itself among the listed phases, one from Alexandria.", "No moments survive from a start with parallel spins."]}, "run_times": {"relaxation_and_ground_state": ["The learned potential PET-MAD, first guess at the structure, which DFT may not use (14 atoms): 35 s on 4 vCPUs (AMD EPYC).", "r²SCAN single point, 4 runs (14 atoms): from 6 s (90 k-points, light settings) to 29 s (90 k-points, spin-polarised, light settings) on 4 vCPUs (Intel Xeon), summing to 78 s.", "r²SCAN relaxation (14 atoms, 108 k-points, 5 steps): 42 s on 4 vCPUs (Intel Xeon Platinum 8375C).", "r²SCAN single point with band energies (14 atoms, 160 k-points, bands at 74 k-points): 67 s on 4 vCPUs (Intel Xeon Platinum 8259CL).", "r²SCAN single point with density of states (14 atoms, 64 k-points, 512-point k-mesh for the density of states): 31 s on 4 vCPUs (Intel Xeon 6975P-C).", "r²SCAN+SOC single point with density of states (14 atoms, 64 k-points, 512-point k-mesh for the density of states): 29 s on 16 vCPUs (AMD EPYC).", "Together these used 25 vCPU-minutes."]}}